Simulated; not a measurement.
{"series": "Gd on La's site in different crystals", "what_changes": "the host, in order of its band gap", "about": "These values are gathered from the members' own records, and the series may have further members that aren't given here. A pair of members is compared in the methods that have both. The methods disagree on it if two put it in opposite orders, each by more than any stated margin, and it's otherwise too close to tell if one is within that margin. Signs are counted likewise. A percentage is null where the mean size is within the margin. Agreement between methods doesn't show that they're right.", "quantities": [{"quantity": "the donor level, at which it stops being positive, in eV below the conduction-band bottom", "methods_and_checks": ["Each member is one guest atom in a supercell at one k-point, corrected for the cell's size, and usually by a larger cell in r²SCAN, which in narrow gaps has four. With VASP its structures were searched for in PBEsol and relaxed in r²SCAN, with rVV10 where that is named. The hybrids HSE06 and DD-RSH-CAM, in our DFT code, start mainly from those and from each other's, and r²SCAN's levels are set against HSE06's band edges, so the three aren't independent. Spin–orbit coupling is left out. Where an element has several sites, members may be on different ones. A value that isn't settled is left out, and the members' own records have further doubts. On 104 measured levels r²SCAN was 14% of the gap off on average, which passed our mark. It missed on 3d metals on a site and in Ge. On 105 measured levels HSE06 was 13% of the gap off on average, which passed our mark. It missed on 3d metals on a site, on interstitials and in Ge. On 98 measured levels DD-RSH-CAM was 16% of the gap off on average, which passed our mark. It missed on 3d metals on a site, on interstitials, in Ge, on single acceptors, on interstitial hydrogen and on 3d metals. The tests of the method as it's run here weren't blind: the calculation, and our rules for which values count, were refined after results on those cases had been seen, though nothing was fitted to them. In earlier blind tests against measurement, all three passed our mark on hydrogen and missed it on single donors, and r²SCAN passed it on 3d metals and missed it on single acceptors. A level in the gap is never negative, so the tally of signs says nothing here."], "members": [{"member": "La2O3 (Ia-3)", "note": "It is (+2/0) in HSE06 and DD-RSH-CAM. It rests on a trapped carrier's orbital in r²SCAN. Its 4f electrons are held in the core.", "r²SCAN": 4.34, "HSE06": 4.22, "DD-RSH-CAM": 4.52}, {"member": "La2O3 (P-3m1)", "note": "It is (+2/0) in each method. Its 4f electrons are held in the core.", "r²SCAN": 4.51, "HSE06": 4.33, "DD-RSH-CAM": 4.54}, {"member": "LaAlO3 (R-3c)", "note": "None was found in r²SCAN. It isn't settled in HSE06 and DD-RSH-CAM. Its 4f electrons are held in the core. It has no larger supercell."}], "agreement": {"margin": 0.05, "all methods": {"on_each_member's_sign": {"agree": 2, "disagree": 0}, "on_each_pair's_order": {"agree": 0, "disagree": 0, "too_close_to_tell": 1}}, "HSE06 against r²SCAN": {"on_each_member's_sign": {"agree": 2, "disagree": 0}, "on_each_pair's_order": {"agree": 1, "disagree": 0}, "mean_difference": -0.15, "mean_absolute_difference_as_percent_of_the_mean_size": 3.4, "mean_absolute_difference_in_changes_between_members_as_percent_of_their_mean_size": 35.3}, "DD-RSH-CAM against r²SCAN": {"on_each_member's_sign": {"agree": 2, "disagree": 0}, "on_each_pair's_order": {"agree": 0, "disagree": 0, "too_close_to_tell": 1}, "mean_difference": 0.105, "mean_absolute_difference_as_percent_of_the_mean_size": 2.4, "mean_absolute_difference_in_changes_between_members_as_percent_of_their_mean_size": 88.2}}}, {"quantity": "the acceptor level, at which it turns negative, in eV above the valence-band top", "methods_and_checks": ["Each member is one guest atom in a supercell at one k-point, corrected for the cell's size, and usually by a larger cell in r²SCAN, which in narrow gaps has four. With VASP its structures were searched for in PBEsol and relaxed in r²SCAN, with rVV10 where that is named. The hybrids HSE06 and DD-RSH-CAM, in our DFT code, start mainly from those and from each other's, and r²SCAN's levels are set against HSE06's band edges, so the three aren't independent. Spin–orbit coupling is left out. Where an element has several sites, members may be on different ones. A value that isn't settled is left out, and the members' own records have further doubts. On 104 measured levels r²SCAN was 14% of the gap off on average, which passed our mark. It missed on 3d metals on a site and in Ge. On 105 measured levels HSE06 was 13% of the gap off on average, which passed our mark. It missed on 3d metals on a site, on interstitials and in Ge. On 98 measured levels DD-RSH-CAM was 16% of the gap off on average, which passed our mark. It missed on 3d metals on a site, on interstitials, in Ge, on single acceptors, on interstitial hydrogen and on 3d metals. The tests of the method as it's run here weren't blind: the calculation, and our rules for which values count, were refined after results on those cases had been seen, though nothing was fitted to them. In earlier blind tests against measurement, all three passed our mark on hydrogen and missed it on single donors, and r²SCAN passed it on 3d metals and missed it on single acceptors. A level in the gap is never negative, so the tally of signs says nothing here."], "members": [{"member": "La2O3 (Ia-3)", "note": "None is counted, though there may be one, in r²SCAN. Its 4f electrons are held in the core.", "HSE06": 4.72, "DD-RSH-CAM": 5.63}, {"member": "La2O3 (P-3m1)", "note": "It isn't settled in r²SCAN. Its 4f electrons are held in the core.", "HSE06": 4.96, "DD-RSH-CAM": 5.66}, {"member": "LaAlO3 (R-3c)", "note": "None was found in r²SCAN. It isn't settled in HSE06 and DD-RSH-CAM. Its 4f electrons are held in the core. It has no larger supercell."}], "agreement": {"margin": 0.05, "DD-RSH-CAM against HSE06": {"on_each_member's_sign": {"agree": 2, "disagree": 0}, "on_each_pair's_order": {"agree": 0, "disagree": 0, "too_close_to_tell": 1}, "mean_difference": 0.805, "mean_absolute_difference_as_percent_of_the_mean_size": 16.6, "mean_absolute_difference_in_changes_between_members_as_percent_of_their_mean_size": 87.5}}}, {"quantity": "formation energy from the elements at 0 K, with the Fermi level in mid-gap, in eV", "methods_and_checks": ["The guest comes from its element at 0 K, and any atom that it replaces returns to its own, so no compound limits their chemical potentials. The Fermi level is in the middle of HSE06's gap, and each method has its own lowest charge there. The elements have r²SCAN's structures and magnetic orders in each method, but for weak moments and moves worth under 0.05 eV, and any change that r²SCAN found in a larger supercell is added in each. Unless it's noted otherwise, the r²SCAN and rev-vdW-DF2 values are VASP's, shifted by our DFT code's difference from it on single points in r²SCAN. The HSE06 value comes from the same code and supercells as its levels, with no dispersion forces. The rev-vdW-DF2 value comes from single points in VASP on r²SCAN's structures and spins, at each charge within 0.5 eV of the lowest in r²SCAN. HSE06's and rev-vdW-DF2's formation energies haven't been checked against measurements."], "members": [{"member": "La2O3 (Ia-3)", "note": "HSE06's value rests on elemental La, and a hybrid is poorly suited to a metal with partly filled d bands. The 4f electrons of Gd are held in the core, in the metal too, which may move all these values alike by some tenths of an eV. Its 4f electrons are held in the core.", "r²SCAN": -0.06, "HSE06": 0.01, "rev-vdW-DF2": 0.01}, {"member": "La2O3 (P-3m1)", "note": "HSE06's value rests on elemental La, and a hybrid is poorly suited to a metal with partly filled d bands. The 4f electrons of Gd are held in the core, in the metal too, which may move all these values alike by some tenths of an eV. Its 4f electrons are held in the core.", "r²SCAN": 0.01, "HSE06": 0.07, "rev-vdW-DF2": 0.07}, {"member": "LaAlO3 (R-3c)", "note": "The 4f electrons of Gd are held in the core, in the metal too, which may move all these values alike by some tenths of an eV. Its 4f electrons are held in the core. It has no larger supercell.", "r²SCAN": 0.26, "rev-vdW-DF2": 0.27}], "agreement": {"margin": 0.1, "all methods": {"on_each_member's_sign": {"agree": 1, "disagree": 0, "too_close_to_tell": 2}, "on_each_pair's_order": {"agree": 2, "disagree": 0, "too_close_to_tell": 1}}, "rev-vdW-DF2 against r²SCAN": {"on_each_member's_sign": {"agree": 1, "disagree": 0, "too_close_to_tell": 2}, "on_each_pair's_order": {"agree": 2, "disagree": 0, "too_close_to_tell": 1}, "mean_difference": 0.0467, "mean_absolute_difference_as_percent_of_the_mean_size": 42.4, "mean_absolute_difference_in_changes_between_members_as_percent_of_their_mean_size": 18.7}, "HSE06 against r²SCAN": {"on_each_member's_sign": {"agree": 0, "disagree": 0, "too_close_to_tell": 2}, "on_each_pair's_order": {"agree": 0, "disagree": 0, "too_close_to_tell": 1}, "mean_difference": 0.065, "mean_absolute_difference_as_percent_of_the_mean_size": null, "mean_absolute_difference_in_changes_between_members_as_percent_of_their_mean_size": null}}}]}